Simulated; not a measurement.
{"formula": "Zn(NO3)2·2H2O", "space_group": "P2_1/c", "property": "lattice thermal conductivity", "of": {"temperature_K": 300}, "method": {"name": "the phonons' Boltzmann equation with three-phonon, four-phonon and isotope scattering, and wave-like tunnelling between branches, on forces from r²SCAN+rVV10", "program": "The DFT code, phono3py 4.13 and FourPhonon 1.3, with our own scripts for the force constants", "known_error": "In our tests near 300 K, some in PBEsol, crystals that were too anharmonic for this method or had imaginary modes came out at 0.3 to 4 times the measured value."}, "notes": ["An element's sites are numbered in the order in which the structure lists them.", "Wavevectors q are in the reciprocal axes of the conventional cell.", "The remaining notes are on the crystal's structure and ground state.", "The gap in r²SCAN+rVV10 is typically 20 to 30% too narrow, by our tests."], "caution": "Some of these results are doubtful; see the notes after them.", "values": {"conductivity_W_per_m_K": null}, "structure": {"cell": {"a": 5.576, "b": 5.899, "c": 8.421, "beta": 89.32}, "sites": [["Zn", "2a", 0, 0, 0], ["N", "4e", 0.2541, 0.148, 0.6979], ["H", "4e", 0.2056, 0.6665, 0.892], ["H", "4e", 0.4118, 0.7197, 0.4837], ["O", "4e", 0.0486, 0.1111, 0.7577], ["O", "4e", 0.2406, 0.7552, 0.4908], ["O", "4e", 0.266, 0.2364, 0.07], ["O", "4e", 0.4365, 0.0764, 0.7584]], "relaxed_in": "r²SCAN+rVV10", "starting_structure": "a measured one from the Crystallography Open Database"}, "ground_state": {"method": "r²SCAN+rVV10", "program": "dft", "energy_above_hull_meV_per_atom": 0, "magnetic_order": "none"}, "notes_on_the_results": {"notes": ["The conductivity isn't settled, since the calculation gives its phonons a mean width of 37.1% of their frequencies, counting none as over 100%, which is too wide for the method, whose limit is 8%. That width may be the method's error, since the crystal has stiff bonds, with phonons up to 3635 cm⁻¹, and where such bonds swing, as in a molecular ion, this method can overstate four-phonon scattering. Without four-phonon scattering, whose calculated rates are unsure once they are so high, the mean width would be 4.2%. The fitted force constants give no imaginary phonon.", "Much of the heat would pass by tunnelling between modes, which this method overestimates in a crystal of weakly bound layers, chains or molecules. The solution itself came to 1.67 W/(m K), as a mean over directions. That and the figures below may be far off, and count as no values. In our tests, crystals that were too anharmonic mostly came out at 0.4 to 0.9 times their measured conductivities, but CuI at 4 times. The force constants were fitted to the forces in 70 randomly displaced supercells, with Born charges found by perturbation theory with r²SCAN.", "By direction, the solution came to 2.06 W/(m K) along a, 1.17 along b and 1.80 along c, and its principal values are 1.17, 1.71 and 2.14. The lowest lies along b. The lowest isn't settled, since much of it is tunnelling between modes, which this method overestimates across weakly bound layers or chains.", "The heat capacity is 2.50 MJ/(m³ K). In displacements as large as classical thermal motion's, the cubic forces are 14% of the harmonic ones. The strongest bonds set that figure, which says little of a loosely held atom. Over all the modes, most of which carry little heat, the phonons' widths are on average 37.1% of their frequencies, and would be 4.2% without four-phonon scattering. Four-phonon collisions make 39% of the scattering of those that carry the heat.", "Half of the heat is carried by phonons below 42 cm⁻¹, and nine tenths below 84, in a spectrum that reaches 3635 and whose widest gap runs from 1652 to 3499. Half is carried by free paths of over 9.4 nm, in modes that hold 0.45% of the heat capacity. Half is carried by phonons that are faster than 2.6 km/s, and half by those that live longer than 3.3 ps. These medians follow whichever modes still carry the heat, so more scattering can raise them.", "By frequency, 42% of the heat is carried below 40 cm⁻¹, and from there, in steps of 20 cm⁻¹, the shares are 35, 12, 3, 2, 1 and 1%, with 5% above 160. By branch, counted from the lowest at each wavevector, the first 6 carry 30, 32, 26, 3, 1 and 1%, and the other 84 together 8%.", "These are the 8 modes with the largest shares of the heat on this mesh of 175 wavevectors, each with its number of equivalent wavevectors, its frequency, speed and lifetime, and their joint share: branch 1 at q = (0, 0, 1/5), ×2, 23 cm⁻¹, 2.9 km/s, 13 ps, 5.2%; branch 3 at q = (1/7, 0, 0), ×2, 40 cm⁻¹, 4.4 km/s, 4.5 ps, 4.8%; branch 3 at q = (0, 0, 1/5), ×2, 34 cm⁻¹, 4.1 km/s, 5.8 ps, 4.7%; branch 3 at q = (0, 1/5, 0), ×2, 45 cm⁻¹, 3.7 km/s, 4.3 ps, 4.5%; branch 2 at q = (0, 1/5, 1/5), ×4, 34 cm⁻¹, 2.5 km/s, 5.1 ps, 3.7%; branch 2 at q = (0, 0, 1/5), ×2, 23 cm⁻¹, 2.9 km/s, 8.6 ps, 3.6%; branch 2 at q = (1/7, 0, 0), ×2, 26 cm⁻¹, 3.0 km/s, 7.2 ps, 3.4%; branch 1 at q = (0, 1/5, 0), ×2, 25 cm⁻¹, 2.1 km/s, 9.1 ps, 3.2%. The modes nearest Γ also stand for the longer waves that the mesh misses, so their shares, and those of the lowest frequencies, depend on the mesh. The four-phonon rates are sampled at random, so the lifetime and share of a mode that is scattered mostly that way can be far off.", "It would be 37% higher without four-phonon scattering, the same with one isotope of each element, and the same by relaxation times. Tunnelling between modes gives 69% of it, or 1.2 W/(m K), which is left out of the shares of the heat above. Our own correction for the longest sound waves, which phono3py's mesh samples poorly, gives 7% of the conductivity. In grains of 100 nm, whose walls scatter every phonon, it is 1.61 W/(m K), or 96% as much. That includes 1.2 W/(m K) of tunnelling, which was calculated again with the walls' scattering added to the modes' widths. Of the heat in those grains, tunnelling aside, half is carried below 44 cm⁻¹ and nine tenths below 90, and the lowest three branches carry 86%. Tunnelling isn't calculated again for the mean values without four-phonon scattering and with one isotope of each element, but is held at 1.2 W/(m K).", "By the fitted force constants, the lowest optical mode at Γ is 85 cm⁻¹, with 80% of its kinetic energy on O (51% on O4 and 14% on O3) and 19% on N; and the lowest mode of the waves that double the cell, at q = (0, 0, 1/2), is 53 cm⁻¹, with 58% of its kinetic energy on O (16% on O1 and 15% on O4), 27% on Zn and 13% on N. A mode can be low because its atoms are heavy, so these shares needn't show which atom is held most loosely.", "At 300 K its phonons are strongly damped. Heat then also shifts their frequencies, which is left out, and can change the value by a third or more. The widths and the four-phonon share may be too high, and the conductivity too low, since the crystal has stiff bonds, with phonons up to 3635 cm⁻¹, and where such bonds swing, as in a molecular ion, this method can overstate four-phonon scattering. Hydrogen's zero-point motion is large, and its effect on the force constants is left out. In our test, r²SCAN gave LiH 1.5 times its measured conductivity, and NaH 3 times a pressed pellet's.", "A separate calculation of its harmonic spectrum, by frozen waves, found no imaginary mode at its own wavevectors.", "The remaining notes are on the crystal's structure and ground state.", "Its volume ends 6% smaller than in the measured structure from which it began. The calculation leaves out thermal and zero-point expansion."]}, "run_times": {"this_property": ["Drawing of randomly displaced supercells: 5 s on 4 vCPUs (AMD EPYC).", "r²SCAN+rVV10 single point, 74 runs: from 6 s (90 atoms, 4 k-points) to 20 s (150 atoms, 6 k-points) on 16 vCPUs (AMD EPYC), summing to 13 min.", "r²SCAN DFPT permittivity and Born charges with their ground state (30 atoms, 36 k-points, further k-points of its own for the field's response): 10 s on 16 vCPUs (Intel Xeon).", "phono3py and FourPhonon, phonon Boltzmann transport with three-phonon scattering and randomly sampled four-phonon processes, after a fit of force constants to given forces (30 atoms, 175 three-phonon q-points): 12 min on 16 vCPUs (Intel Xeon).", "Together these used 6.8 vCPU-hours."]}}